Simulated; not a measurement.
{"material": "amorphous Al₇₃Ba₂₂B₅ oxynitride with 47% N", "nominal_atomic_percent": {"Al": 34.34, "B": 2.35, "Ba": 10.35, "N": 24.89, "O": 28.06}, "how_its_cells_were_made": "The learned potential PET-MAD-S 1.6 cooled 6 melts of about 101 atoms (starting temperature 3700 to 4400 K) at 100 to 120 K/ps, with its pressure corrected to DFT's, to 45% of their starting temperature, and then to 300 K in a few ps. VASP, in r²SCAN+rVV10 without spin, then relaxed each glass's atoms and volume at 0 K. Springs kept the hot anions from pairing. So fast a quench leaves more disorder than a real glass has, and the composition may really crystallise or unmix.", "caution": "Some of these results are doubtful; see the notes after them.", "cell": "Number 1 of 6. One cell's values scatter about the glass's.", "atoms_in_the_cell": {"Al": 34, "B": 3, "Ba": 10, "N": 25, "O": 28}, "structure": {"method": "A learned potential's quench, last relaxed in r²SCAN+rVV10 by our DFT code.", "cubic_cell_side_angstrom": 10.948, "positions_angstrom": {"Al": [[8.92, 0.18, 7.61], [9.36, 8.67, 5.71], [3.13, 0.15, 2.29], [5.87, 1.97, 0.59], [7.39, 2.03, 9.43], [0.42, 2.28, 3.25], [3.95, 10.84, 10.79], [0.47, 0.04, 5.43], [6.83, 2.57, 3.53], [7.55, 2.91, 6.77], [4.0, 8.55, 0.81], [3.28, 6.3, 9.65], [1.09, 8.78, 1.02], [7.6, 6.32, 6.99], [7.18, 9.97, 4.94], [5.67, 1.27, 5.36], [1.77, 2.66, 0.91], [9.92, 7.37, 2.21], [0.8, 7.52, 4.59], [10.78, 2.45, 6.49], [3.53, 10.76, 5.59], [4.22, 1.69, 8.37], [0.42, 6.26, 10.32], [2.63, 2.3, 4.41], [8.89, 1.53, 4.4], [4.79, 8.8, 4.05], [4.1, 3.68, 9.94], [1.52, 3.6, 9.01], [3.04, 7.57, 6.48], [10.23, 9.87, 3.37], [1.03, 4.75, 6.14], [9.46, 4.3, 8.64], [4.16, 2.64, 2.39], [6.59, 5.51, 9.24]], "B": [[7.8, 8.05, 3.57], [2.45, 8.94, 3.33], [5.85, 7.12, 5.11]], "Ba": [[8.86, 4.22, 0.95], [5.4, 9.32, 8.0], [8.76, 7.97, 9.96], [4.5, 4.62, 6.08], [8.8, 5.02, 4.59], [10.05, 0.9, 10.95], [6.93, 10.09, 1.64], [5.64, 5.85, 1.78], [1.31, 9.96, 8.56], [1.93, 5.42, 2.32]], "N": [[6.39, 2.99, 5.32], [10.34, 9.14, 1.69], [5.5, 2.45, 9.76], [7.21, 0.71, 4.17], [6.57, 6.02, 5.55], [5.95, 3.12, 2.05], [10.61, 0.68, 6.91], [3.23, 9.92, 3.79], [8.66, 9.13, 3.96], [7.47, 1.33, 7.74], [10.46, 0.73, 3.83], [0.91, 3.23, 4.95], [1.68, 6.42, 5.78], [6.57, 8.18, 4.3], [0.11, 9.18, 5.07], [2.6, 9.88, 0.85], [2.12, 1.68, 2.55], [4.53, 0.88, 1.3], [0.18, 3.91, 7.6], [4.43, 7.42, 5.26], [8.98, 2.94, 9.77], [1.84, 5.19, 9.97], [3.19, 3.18, 8.39], [1.71, 7.98, 2.84], [7.74, 4.6, 7.78]], "O": [[4.51, 1.01, 6.75], [3.58, 6.96, 0.34], [9.09, 7.13, 6.46], [4.82, 5.27, 9.57], [4.92, 8.45, 2.29], [6.81, 7.09, 8.38], [0.31, 3.3, 1.8], [2.07, 0.83, 5.4], [8.19, 9.83, 6.47], [3.39, 7.29, 8.2], [7.37, 1.1, 0.14], [7.21, 5.85, 10.83], [8.11, 7.16, 2.54], [4.26, 1.45, 4.18], [3.46, 3.78, 3.66], [8.59, 2.83, 3.21], [9.41, 10.25, 9.07], [3.59, 0.24, 9.15], [10.58, 6.29, 1.02], [5.35, 10.2, 5.28], [5.09, 9.44, 10.68], [9.95, 5.82, 9.39], [3.39, 3.47, 0.77], [0.83, 8.01, 10.37], [10.52, 6.64, 3.7], [1.2, 2.28, 10.26], [9.12, 2.68, 5.81], [2.93, 9.38, 6.58]]}}, "density": {"method": "The volume that VASP's r²SCAN+rVV10 gave after the learned potential's quench.", "known_error": "It was 4% from the measured density (root mean square) in 45 oxide glasses and dense films.", "g_per_cm3": 3.95}, "thermal_conductivity": {"method": "Calculated by the harmonic theory of Allen and Feldman, in r²SCAN+rVV10 without spin, by our plane-wave PAW DFT code. That relaxed the cell's atoms again at its volume, to 0.003 eV/Å, and found its force constants by perturbation theory, at 500 eV and Γ. They were interpolated to 4×4×4 wavevectors, with the long-ranged forces of the Born charges. A mode's diffusivity sums its couplings to the others by the heat flux, and we gave that sum's delta function a Gaussian's standard deviation of 1.4 meV, which is four spacings of the lower half of the modes. The modes have Bose–Einstein statistics, and the structure is frozen at every temperature. Anharmonicity, the long free paths of sound waves, any electrons' heat and a film's interfaces are left out.", "known_error": "It usually reads low, and it failed its check on films. For about 55 bulk oxide glasses at room temperature, it gave a median 0.8 of the measured value, and 0.65 to 1.1 for eight in ten. About a quarter of those were measured as diffusivities, which we multiplied by our own heat capacities. For 19 oxide and nitride films the median was 0.8 too, but that range was 0.5 to 1.6, and it predicted the changes between one laboratory's films no better than assuming none. In–Zn and In–Ga–Zn oxides read 0.45 to 0.75, and no oxide of Hf or Zr could be checked. Other temperatures are nearly unchecked, and the cold values can be much lower still, as Si₃N₄'s was at 100 K.", "at_300_k_w_per_m_k": 0.878, "along_x_y_and_z_at_300_k_w_per_m_k": [0.932, 0.84, 0.862], "by_temperature_w_per_m_k": {"100 K": 0.355, "150 K": 0.548, "200 K": 0.694, "250 K": 0.801, "300 K": 0.878, "400 K": 0.977, "500 K": 1.03, "600 K": 1.07}}, "dielectric_response": {"method": "Perturbation theory in r²SCAN+rVV10 by our DFT code, on a shifted 2×2×2 mesh, with the ions' part from the harmonic modes at Γ. One soft mode can dominate that part in a cell.", "known_error": "These weren't themselves checked against measurements. In 356 oxide cells both constants were a median 2% above those of a method in VASP, whose static constant erred by about 25% against measured oxides. That one was 1.6 to 1.8 times too high for five of nine films with much La or Zr, and only 0.4 to 0.6 of the four highest measured constants, those of Nb₂O₅, SrTa₂O₆, LaLuO₃ and a bismuth borate.", "electronic_dielectric_constant": 3.79, "static_dielectric_constant": 11.5, "mean_born_charges_e": {"Al": 2.58, "B": 1.79, "Ba": 2.73, "N": -2.41, "O": -2.14}}, "notes_on_the_results": {"caution": ["In this cell, as last relaxed in r²SCAN+rVV10 by our DFT code, boron has only two neighbours within 2 Å at 1 of 3 sites. The learned potential's fast quench often leaves such atoms, which a real glass needn't have. In r²SCAN+rVV10, cells with them typically have a harmonic mode at 1,800 to 2,100 cm⁻¹, which cells without them lack."]}, "run_times": ["r²SCAN+rVV10 relaxation, perturbation theory with a field and Allen–Feldman sums in our DFT code (100 atoms): 356 s on 16 vCPUs (AMD EPYC)."]}